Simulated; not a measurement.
{"step": "Al(C2H5)(acac)* → Al(C2H5)* + acac*", "abbreviations": {"acac": "acetylacetonate, C5H7O2"}, "face": "Ni₂Al₃(10-11)", "about": "Part of a network of reactions for the thermal atomic layer deposition of Ni2Al3 on itself. The slab was cut from the crystal at rev-vdW-DF2's lattice (a = 4.023, c = 4.895 Å), and is 8.5 Å thick, with its lowest 56% of atoms held and Al outermost. In rev-vdW-DF2 it had the lowest surface energy of 27 endings of 9 low-index faces that aren't polar, each in its smallest cell, at chemical potentials midway between those of the film's equilibria with its two neighbouring solids. In rev-vdW-DF2's tests of this slab with Cl, CO and an adatom, a finer k-mesh than the energies' moved an energy of adsorption by up to 0.01 eV (0.9%), a wider cell (where the site was the same) by 0.01 eV (0.9%), and more held layers by 0.04 eV (2.9%), where the percentages are of those energies' mean size.", "method": "Plane-wave PAW DFT in our DFT code. rev-vdW-DF2 made the structures and vibrations, from starts that learned potentials proposed, and r²SCAN+rVV10, optB88-vdW and RPBE are single points on those structures. optB88-vdW is close kin to rev-vdW-DF2, so their agreement shows little, and RPBE has no dispersion, so it binds large fragments too weakly. A star marks what is adsorbed. Each fragment is alone in its cell on a clean face, where a film that grows is crowded and rough. Energies are electronic, with no zero-point energy unless they say so. The slab is Al96Ni48, with its lowest 80 atoms held, in a cell of 1.93 nm² by 27.5 Å, with a dipole correction. Its k-mesh is 2×2 shifted for structures and 3×3 for energies, which are extrapolated from a Gaussian smearing of 0.2 eV. Each energy had a search for lower electronic states. rev-vdW-DF2's also tested for a magnet, and the other methods have spin only where it found one. Wavenumbers are with the slab held still, so by the reduced mass the stretch of a bond to one of its atoms is too low, by up to about half where that atom is much the lighter. Reactants and products are each at their lowest found, and apart, from runs that aren't among those timed here. Atoms count as bonded within 1.22 times the sum of their covalent radii plus 0.1 Å, and hollows of different stacking aren't told apart.", "search": "The learned potential PET-MAD began 32 scans, and refined the lowest, which it also tried at 24 other places. Another learned potential climbed from 32 copies of the lowest tops. DFT tried 4 of the lowest paths, and a lower one may exist. Moves between sites and conformers are taken to be faster than the step. One calculator jumped between all these structures, which is the likely cause of any warning on its trajectory's energy.", "known_errors": ["Against 15 barriers of small molecules on Ru, Rh, Ir and NiAl, derived from measurements (three are those of functionals that match molecular beams, one of them RPBE), the mean absolute error was 0.41 eV (46% of the mean size) in rev-vdW-DF2, 0.50 (55%) in r²SCAN+rVV10, 0.35 (39%) in optB88-vdW and 0.16 (18%) in RPBE. On average rev-vdW-DF2 put the 7 from the gas 0.56 eV (77%) too low, the 5 splittings on the surface 0.29 eV (31%) too low and the 3 recombinations 0.28 eV (22%) too high. In rev-vdW-DF2, 29 differences between them of over 0.2 eV (0.87 on average) were 58% off, and 86% had the right sign. So rev-vdW-DF2 missed our pass mark (0.2 eV and 25%, with differences under 50% off and 85% right in sign). RPBE met it. Trends between faces are barely tested. No measured case had a halogen, a precursor or a large ligand, or was on Mo or a silicide.", "In all 26 whole reactions that were checked against tabulated enthalpies (of metal halides, carbonyls and RuO₄), all four methods put the way from the gaseous precursor to the film too far uphill, by a mean 1.6 to 1.9 eV a molecule (47% to 57% of the mean size). Their spread doesn't show this error, and how it's shared among the steps is unknown.", "A random 162 steps were searched again on PET-MAD alone, about three times as hard and from another seed. In rev-vdW-DF2 its top was over 0.1 eV lower (about 14% of a typical barrier) in 24, and that much higher in 11. Only 10 of the lower ones were converged saddles that lead to the products, and those were at most 0.5 eV lower.", "As a test of the program alone, VASP made r²SCAN+rVV10 single points on the same structures for 1099 steps of smaller fragments without spin. Its barriers differed from our DFT code's by a mean 0.004 eV (0.6% of their mean size), and by at most 0.03."], "outcome": "The top is a saddle that was converged on DFT's forces, with a negative curvature along its mode. DFT relaxations from its two sides gave the structures before and after it. Those could stop at 0.05 eV/Å, so either may be a shelf and no true minimum.", "top_above_the_reactants_eV": {"r²SCAN+rVV10": 1.44, "optB88-vdW": 1.3, "RPBE": 1.16}, "reaction_energy_eV": {"rev-vdW-DF2": 0.24, "r²SCAN+rVV10": 0.19, "optB88-vdW": 0.27, "RPBE": 0.14, "range": "0.13 eV, 62% of their mean size (0.08 eV without RPBE)", "signs": "agree"}, "rates": {"about": "By transition-state theory, at kT/h over the highest in free energy of the top and the two sides, with no tunnelling, diffusion or count of equivalent paths. Where two fragments meet, a constant is per site, and is to be multiplied by both coverages. The adsorbate's atoms vibrate harmonically on a rigid slab, with imaginary modes and those under 50 cm⁻¹ raised to that, which understates the entropy of what is loosely bound.", "°C": [200, 300, 400], "forward": {"rev-vdW-DF2_zero_point_change_to_the_top_eV": -0.04, "rev-vdW-DF2_prefactor_over_the_top_at_300_°C_per_s": "7.6e+12", "log10_rate_constant_per_s": {"rev-vdW-DF2": [-0.2, 2.2, 3.8], "r²SCAN+rVV10": [-2.0, 0.6, 2.5], "optB88-vdW": [-0.6, 1.8, 3.5], "RPBE": [0.9, 3.1, 4.6], "range": [2.9, 2.5, 2.1], "range_without_RPBE": [1.8, 1.6, 1.3]}}, "backward": {"rev-vdW-DF2_zero_point_change_to_the_top_eV": -0.02, "rev-vdW-DF2_prefactor_over_the_top_at_300_°C_per_s": "2.9e+12", "log10_rate_constant_per_s": {"rev-vdW-DF2": [1.9, 3.7, 5.0], "r²SCAN+rVV10": [-0.6, 1.7, 3.4], "optB88-vdW": [1.7, 3.6, 5.0], "RPBE": [1.9, 3.8, 5.1], "range": [2.5, 2.1, 1.7], "range_without_RPBE": [2.5, 2.0, 1.6]}}}, "in_rev-vdW-DF2": {"apart": {"Al(C2H5)(acac)*": "Al to 2 Al; C to 1 Al; O to 1 Al (×2)", "Al(C2H5)*": "Al to 4 Al", "acac*": "O to 1 Al; C to 1 Al (×2); O to 2 Al"}, "along_the_path": {"before": {"eV_against_the_top_on_the_structures_mesh": -1.1, "parting_Al1–O14_Å": 1.86, "bonded": "Al to 4 Al; C to 1 Al; O to 1 Al (×2)"}, "top": {"eV_against_the_top_on_the_structures_mesh": 0.0, "parting_Al1–O14_Å": 3.27, "bonded": "Al to 2 Al; C to 1 Al (×2); O to 2 Al; O to 1 Al"}, "after": {"eV_against_the_top_on_the_structures_mesh": -0.59, "parting_Al1–O14_Å": 4.56, "bonded": "Al to 4 Al; C to 1 Al (×2); O to 2 Al; O to 1 Al"}}, "at_the_top": {"bonds_to_the_slab_Å": {"Al1–Al(s)": [2.49, 2.6], "C13–Al(s)": [2.15], "O14–Al(s)": [1.86, 1.99], "C15–Al(s)": [2.31], "O22–Al(s)": [1.88]}, "own_bonds_Å": {"Al1–C2": 1.99, "C2–C5": 1.53, "C9–C13": 1.52, "C13–O14": 1.5, "C13–C15": 1.52, "C15–C17": 1.41, "C17–C18": 1.5, "C17–O22": 1.31}, "bader_charge_e": "not given, as its basins were doubtful", "work_function_eV": {"clean": 3.88, "with_it": 3.68}, "largest_move_of_a_slab_atom_Å": 0.46, "wavenumbers_cm-1": "54i 17i 67 80 100 108 129 141 144 161 180 203 217 249 251 272 274 286 351 422 472 507 527 570 583 588 690 704 832 884 893 927 937 981 987 999 1002 1053 1108 1153 1188 1208 1339 1343 1363 1366 1392 1402 1407 1421 1428 1441 1450 1457 2898 2911 2916 2921 2953 2966 2969 2976 2993 2996 3026 3044", "structure_Å": "Al1 0.00 0.00 2.15; C2 0.51 0.16 4.06; H3 -0.27 -0.34 4.66; H4 0.45 1.23 4.33; C5 1.90 -0.40 4.39; H6 2.69 0.10 3.80; H7 1.97 -1.47 4.16; H8 2.16 -0.27 5.46; C9 -0.47 -4.68 3.08; H10 -1.52 -4.42 2.84; H11 -0.11 -4.00 3.87; H12 -0.47 -5.71 3.48; C13 0.40 -4.59 1.83; O14 0.34 -3.16 1.38; C15 1.84 -4.94 2.16; H16 1.92 -5.88 2.72; C17 2.86 -4.01 2.43; C18 4.02 -4.37 3.31; H19 3.99 -3.72 4.20; H20 4.97 -4.15 2.79; H21 4.00 -5.41 3.63; O22 2.92 -2.82 1.88; Al(s) 1.39 0.07 -0.04; Al(s) -1.49 -0.30 0.18; Al(s) -0.26 -5.74 0.14; Al(s) -0.79 -3.08 -0.09; Al(s) 1.92 -2.59 0.32; Al(s) 2.67 -5.48 0.07"}}, "notes": ["Whatever has over nine atoms other than H is in a wider cell than the rest. Each energy is taken against its own cell's clean slab."], "run_times": ["a search for a fragment's poses with the learned potential PET-MAD (166 atoms): 1,674 s on 16 vCPUs (AMD EPYC).", "a search for a step's saddles with the learned potential PET-MAD (166 atoms): 2,563 s on 16 vCPUs (Intel Xeon).", "rev-vdW-DF2 search for a saddle and its ends in our DFT code, with the learned potential PET-MAD choosing the steps, 2 runs (166 atoms): 1,370 to 8,613 s each on 16 vCPUs (AMD EPYC, Intel Xeon).", "rev-vdW-DF2 relaxation of a slab in our DFT code (144 atoms): 128 s on 16 vCPUs (Intel Xeon).", "rev-vdW-DF2 single point on a slab in our DFT code, with a search for lower electronic states, 2 runs (144 atoms): 99 to 707 s each on 16 vCPUs (AMD EPYC, Intel Xeon).", "r²SCAN+rVV10 single point on a slab in our DFT code, with a search for lower electronic states, 2 runs (144 to 166 atoms): 380 to 639 s each on 16 vCPUs (Intel Xeon).", "optB88-vdW single point on a slab in our DFT code, with a search for lower electronic states, 2 runs (144 to 166 atoms): 102 to 137 s each on 16 vCPUs (AMD EPYC).", "RPBE single point on a slab in our DFT code, with a search for lower electronic states, 2 runs (144 to 166 atoms): 76 to 182 s each on 16 vCPUs (AMD EPYC, Intel Xeon).", "searches for saddles and their ends with a learned potential, and not DFT (166 atoms): 28 s on one shared H100.", "a run of our DFT code that needed more memory (166 atoms): 587 s on 16 vCPUs (Intel Xeon).", "rev-vdW-DF2 single point on a slab in our DFT code, with a search for lower electronic states (166 atoms): 334 s on 32 vCPUs (AMD EPYC).", "rev-vdW-DF2 force constants of an adsorbate by finite differences in our DFT code, 4 runs (166 atoms): 1,539 to 3,403 s each on 16 vCPUs (AMD EPYC, Intel Xeon)."]}